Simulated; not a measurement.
{"formula": "BiSc3S6", "space_group": "P2_1/m", "property": "band gap under pressure", "method": {"name": "r²SCAN, from cells of slightly less and more volume with the shape and atoms relaxed, at 0 K", "program": "dft", "known_error": "In our tests of r²SCAN on nine mostly stiff crystals without moments, the gap's dE/d ln V was on average 1.0 eV from the measured one and its dE/dP 7 meV per GPa, though a soft crystal's error per GPa can be many times that."}, "notes": ["The slopes leave out spin–orbit coupling, which can change them.", "The remaining notes are on the crystal's structure and ground state.", "Without spin–orbit coupling, the gap in r²SCAN of a compound of Pb, Bi or Po can be far wider than the real one, as it is in PbTe and Bi₂Te₃.", "With spin–orbit coupling a gap in r²SCAN is usually too narrow, so it needn't be nearer the real one than the gap without."], "caution": "Some of these results are doubtful; see the notes after them.", "values": {"gap_slope_with_pressure_meV_per_GPa": null, "gap_slope_with_log_volume_eV": null, "least_direct_gap_slope_with_log_volume_eV": null, "hydrostatic_bulk_modulus_GPa": 73.3}, "structure": {"cell": {"a": 10.748, "b": 3.813, "c": 10.882, "beta": 109.63}, "sites": [["Bi", "2e", 0.0355, 0.25, 0.1917], ["Sc", "2e", 0.1607, 0.25, 0.5858], ["Sc", "2e", 0.4416, 0.25, 0.337], ["Sc", "2e", 0.6693, 0.25, 0.9953], ["S", "2e", 0.1223, 0.25, 0.97], ["S", "2e", 0.3911, 0.25, 0.5576], ["S", "2e", 0.4801, 0.25, 0.1144], ["S", "2e", 0.7215, 0.25, 0.7715], ["S", "2e", 0.7976, 0.25, 0.247], ["S", "2e", 0.9197, 0.25, 0.5837]], "relaxed_in": "r²SCAN", "starting_structure": "a calculated one from the Alexandria database"}, "ground_state": {"method": "r²SCAN", "program": "dft", "energy_above_hull_meV_per_atom": 47, "band_gap_eV": 1.84, "band_gap_with_spin_orbit_eV": 1.56, "magnetic_order": "none"}, "notes_on_the_results": {"notes": ["With 2% less and more volume (steps of 0.02 in ln V), and the shape and atoms relaxed, the pressure changes by +1.56 and −1.37 GPa, which is a bulk modulus of 73.3 GPa. Each 1% of volume changes a by 0.42%, b by 0.37% and c by 0.22%, and the angles too.", "The r²SCAN gap changes by −12 meV when squeezed and by +1 meV when stretched. Those make no single slope. The squeezed side alone gives a dE/d ln V of 0.62 eV and the stretched side 0.05, and neither counts as a result.", "The least direct gap changes by −9 meV when squeezed and by −3 meV when stretched. Those make no single slope. The squeezed side alone gives a dE/d ln V of 0.44 eV and the stretched side −0.14, and neither counts as a result."]}, "run_times": {"this_property": ["r²SCAN relaxation in a fixed cell, 7 runs (20 atoms, 90 k-points): from 15 s (4 steps) to 34 s (5 steps) on 16 vCPUs (AMD EPYC), summing to 3.2 min.", "r²SCAN single point with band energies, 3 runs (20 atoms, 24 k-points, bands at 35 k-points): 9 to 11 s each on 16 vCPUs (AMD EPYC), summing to 30 s.", "Together these used 60 vCPU-minutes."]}}